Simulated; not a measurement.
{"formula": "Ti4SnSiC2", "space_group": "P-6m2", "property": "band gap", "method": {"name": "HSE06, without phonons or spin–orbit coupling", "program": "dft", "known_error": "In our tests HSE06 closed several narrow gaps, of up to 0.3 eV, and an optical one of 0.75 eV. A zero can also be false where the real crystal has a lower symmetry."}, "structure": {"cell": {"a": 3.108, "c": 13.261}, "sites": [["Ti", "2g", 0, 0, 0.3491], ["Ti", "2h", "1/3", "2/3", 0.1764], ["Sn", "1a", 0, 0, 0], ["Si", "1d", "1/3", "2/3", 0.5], ["C", "2i", "2/3", "1/3", 0.261]], "relaxed_in": "r²SCAN", "starting_structure": "a calculated one from the Open Quantum Materials Database"}, "values": {"band_gap_eV": 0.0, "band_gap_with_spin_orbit_eV": null}, "ground_state": {"method": "r²SCAN", "program": "dft", "energy_above_hull_meV_per_atom": 48, "band_gap_eV": 0.0, "band_gap_with_spin_orbit_eV": 0.0, "magnetic_order": "none"}, "notes_on_the_results": {"notes": ["HSE06 with spin–orbit coupling wasn't run, since so plain a metal would have no gap with it either."]}, "run_times": {"this_property": ["HSE06 single point with band energies (8 atoms, 162 k-points, bands at 5 k-points): 29 s on 16 vCPUs (AMD EPYC)."]}}